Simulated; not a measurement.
{"formula": "LaMg2GeN", "space_group": "Cmcm", "property": "Bader charges", "method": {"name": "r²SCAN, with Bader's analysis of the density", "program": "our DFT code", "known_error": "In our tests on over 100 crystals, our DFT code's and VASP's mean charges of an element differed by 0.01 e in the median, and by about 0.3 e at most, in perchlorates, where our DFT code's match a calculation with all the electrons."}, "notes": ["A Bader charge is not an oxidation state: in a salt it's usually smaller, and in an alloy it also counts how the atoms share the space.", "Our own script averages the atoms' charges, and gives any maximum of the density on a bond between two like atoms of a non-metal or metalloid to those atoms.", "Electrons between the atoms, as in an electride, count as an atom's unless the density has a maximum there."], "caution": "The crystal's structure or ground state is in some doubt; see the notes after the results.", "values": {"mean_charges_e": {"La": 1.73, "Mg": 1.58, "Ge": -2.8, "N": -2.11}, "mean_basin_volumes_Å3": {"La": 22.5, "Mg": 6.0, "Ge": 40.0, "N": 19.9}}, "structure": {"cell": {"a": 3.972, "b": 12.412, "c": 7.657}, "sites": [["La", "4c", 0, 0.4627, 0.25], ["Mg", "8f", 0, 0.16, 0.054], ["Ge", "4c", 0, 0.7341, 0.25], ["N", "4a", 0, 0, 0]], "relaxed_in": "r²SCAN", "starting_structure": "a calculated one from the Alexandria database"}, "ground_state": {"method": "r²SCAN", "program": "our DFT code", "energy_above_hull_meV_per_atom": 63, "magnetic_order": "none"}, "notes_on_the_results": {"notes": ["The remaining notes are on the crystal's structure and ground state.", "The ground state's bands, in r²SCAN, touch or overlap only slightly, and that functional can close a real gap."]}, "run_times": {"this_property": ["Our DFT code, r²SCAN single point with Bader charges (10 atoms, 540 k-points): 23 s on 4 vCPUs (AMD EPYC)."]}}